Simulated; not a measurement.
{"formula": "C4H12N2O10Se2V2", "space_group": "P2_1/c", "property": "band gap", "method": {"name": "HSE06, without phonons or spin–orbit coupling, but for the values that name the coupling", "program": "dft", "known_error": "In our tests on 35 oxides of early transition metals to which it gave over 4 eV, HSE06's gap was always wider than the measured one, mostly an edge of absorption, by 1.0 eV on average."}, "notes": ["HSE06's band edges were sought on its k-mesh, at points where the ground state's bands lie at or near their edges, and where its own levels pointed to a narrower gap. So a place that symmetry doesn't fix is usually taken from those bands, and is only rough.", "Coordinates of k are in the reciprocal axes of the conventional cell."], "structure": {"cell": {"a": 10.071, "b": 6.117, "c": 10.606, "beta": 116.2}, "sites": [["N", "4e", 0.1514, 0.0391, 0.0346], ["H", "4e", 0.0016, 0.1389, 0.8337], ["H", "4e", 0.0365, 0.1898, 0.5565], ["H", "4e", 0.1035, 0.6008, 0.3389], ["H", "4e", 0.1625, 0.1857, 0.2173], ["H", "4e", 0.2062, 0.6006, 0.5896], ["H", "4e", 0.2367, 0.1375, 0.0374], ["V", "4e", 0.3497, 0.5264, 0.9875], ["C", "4e", 0.044, 0.5154, 0.3881], ["C", "4e", 0.0787, 0.1553, 0.1106], ["O", "4e", 0.1723, 0.014, 0.4166], ["O", "4e", 0.3385, 0.693, 0.1648], ["O", "4e", 0.3568, 0.6745, 0.4243], ["O", "4e", 0.4034, 0.2244, 0.6159], ["O", "4e", 0.4106, 0.0876, 0.3804], ["Se", "4e", 0.4483, 0.5955, 0.327]], "relaxed_in": "r²SCAN+rVV10", "starting_structure": "a measured one from the Crystallography Open Database"}, "values": {"band_gap_eV": 4.24, "gap_type": "indirect", "valence_top_at": "near k = (0.47, 0.45, −0.03)", "conduction_bottom_at": "near k = (0, 0.18, 0)", "least_direct_gap_eV": 4.3, "least_direct_gap_at": "near k = (0, 0.33, 0)", "band_gap_with_spin_orbit_eV": 4.24}, "ground_state": {"method": "r²SCAN+rVV10", "program": "dft", "energy_above_hull_meV_per_atom": 232, "band_gap_eV": 3.11, "magnetic_order": "none"}, "notes_on_the_results": {"notes": ["Spin–orbit coupling doesn't change the gap in r²SCAN on this structure, and so is taken not to change HSE06's."]}, "run_times": {"this_property": ["HSE06 single point with band energies (64 atoms, 12 k-points, bands at 4 k-points): 4.5 min on 16 vCPUs (Intel Xeon).", "r²SCAN single point, 2 runs (64 atoms): 10 s (24 k-points) and 30 s (72 k-points) on 16 vCPUs.", "r²SCAN single point with band energies, 3 runs (64 atoms, 24 k-points): from 34 s (bands at 45 k-points) to 51 s (bands at 46 k-points) on 16 vCPUs, summing to 2.2 min.", "r²SCAN+SOC single point with band energies (64 atoms, 24 k-points, with a search for the band edges): 70 min on 16 vCPUs (AMD EPYC).", "Together these used 20 vCPU-hours.", "Of these, the runs added for a study of the band edges with spin–orbit coupling used 19 vCPU-hours."]}}